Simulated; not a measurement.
{"formula": "Cs2MgPo2", "space_group": "Ibam", "property": "effective masses", "method": {"name": "r²SCAN+rVV10 without spin–orbit coupling or phonons, as the bare bands' conductivity masses, averaged over each edge's carriers at 300 K", "program": "The DFT code and BoltzTraP2 26.3.1", "known_error": "Without spin–orbit coupling, masses in compounds of Tl, Pb, Bi, Po or At can be far off, and in our tests on two lead chalcogenides were about four times the measured ones or more."}, "notes": ["A carrier's mass is the harmonic mean over directions.", "The distance to the next band is the least at one k-point, among the states within 0.1 eV of the edge.", "Spin–orbit coupling on its heavy atoms can change the masses markedly.", "Coordinates of k are in the reciprocal axes of the conventional cell.", "The remaining notes are on the crystal's structure and ground state.", "Nearly all the compounds of Po from which the hull is built are copies of like elements' compounds, so a missing competing phase is likelier than usual.", "Without spin–orbit coupling, the gap in r²SCAN+rVV10 of a compound of Pb, Bi or Po can be far wider than the real one, as it is in PbTe and Bi₂Te₃.", "With spin–orbit coupling a gap in r²SCAN+rVV10 is usually too narrow, so it needn't be nearer the real one than the gap without."], "values": {"electron_mass_mₑ": 0.22, "electron_masses_by_direction_mₑ": {"along c": 0.2, "along a": 0.22, "along b": 0.23}, "electron_density_of_states_mass_mₑ": 0.21, "effective_density_of_conduction_states_at_300_K_per_cm3": 2.4e+18, "conduction_bottom_at": "Γ", "distance_to_the_next_conduction_band_eV": 1.16, "hole_mass_mₑ": 1.3, "hole_masses_by_direction_mₑ": {"along c": 0.95, "along b": 1.2, "along a": 2.6}, "hole_density_of_states_mass_mₑ": 1.3, "effective_density_of_valence_states_at_300_K_per_cm3": 3.7e+19, "valence_top_at": "zone-boundary point k = (0, 1, 0)", "distance_to_the_next_valence_band_eV": 0.14}, "structure": {"cell": {"a": 8.124, "b": 15.602, "c": 7.422}, "sites": [["Cs", "8j", 0.1697, 0.3551, 0], ["Mg", "4a", 0, 0, 0.25], ["Po", "8j", 0.1889, 0.1039, 0]], "relaxed_in": "r²SCAN+rVV10", "starting_structure": "a guess, made by putting other elements into another crystal's structure, with its cell estimated from like compounds, by learned potentials and a fit to DFT's volumes"}, "ground_state": {"method": "r²SCAN+rVV10", "program": "dft", "energy_above_hull_meV_per_atom": 0, "magnetic_order": "none"}, "run_times": {"this_property": ["r²SCAN+rVV10 single point with band energies, 6 runs (10 atoms, 3×3×3 k-mesh): from 15 s (bands at 30 k-points) to 85 s (bands at 320 k-points) on 16 vCPUs (Intel Xeon), summing to 4.6 min.", "BoltzTraP2, band interpolation and Boltzmann transport (10 atoms, 5 bands, 490 irreducible k-points): 13 s on 4 vCPUs (AMD EPYC).", "Together these used 74 vCPU-minutes."]}}